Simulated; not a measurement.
{"formula": "Na2Tl3GaBr6", "space_group": "C2/m", "property": "refractive index and optical absorption", "method": {"name": "r²SCAN+rVV10 by independent particles, moved to HSE06's gap, without excitons, local fields, phonons or spin–orbit coupling", "program": "dft", "known_error": "In our tests on 54 crystals with direct gaps over 1.2 eV, it missed the refractive index measured below the gap by 3% on average, while Abbe numbers were about a quarter too high, and absorption near the edge was often only half the measured."}, "notes": ["If p, d or f levels of Tl form a band edge, spin–orbit coupling mixes them, which can shrink the spread between polarisations.", "The onsets share the error of HSE06's gap. In our tests on 150 semiconductors to which it gave 1 to 4 eV, HSE06 missed the measured gap by 0.3 eV on average, and was up to about 1 eV too narrow in ionic ones.", "In our tests on five halides of Tl or Pb, HSE06's gap with the coupling was 0.4 to 1.0 eV narrower than the measured one.", "Coordinates of k are in the reciprocal axes of the conventional cell.", "The remaining notes are on the crystal's structure and ground state.", "Without spin–orbit coupling, the gap in r²SCAN+rVV10 of a halide of Tl or Pb is typically about 10% too narrow.", "With spin–orbit coupling a gap in r²SCAN+rVV10 is usually too narrow, so it needn't be nearer the real one than the gap without."], "caution": "Some of these results are doubtful; see the notes after them.", "values": {"refractive_index_at_long_wavelengths": 2.12, "electronic_permittivity": 4.48, "refractive_index_at_589_nm": 2.24, "refractive_index_at_589_nm_by_polarisation": {"at 32° from a": 2.22, "along b": 2.23, "at 16° from c": 2.27}, "birefringence_at_long_wavelengths": 0.043, "birefringence_at_589_nm": 0.052, "abbe_number": null, "onset_of_direct_absorption_at_1_per_μm_eV": 2.75, "onset_above_band_gap_eV": 0.1, "onset_of_direct_absorption_at_10_per_μm_eV": 3.73, "direct_absorption_at_589_nm_per_μm": 0, "efficiency_of_an_ideal_solar_cell_0.5_μm_thick_by_direct_absorption_percent": 7.6}, "structure": {"cell": {"a": 19.602, "b": 4.376, "c": 9.07, "beta": 105.43}, "sites": [["Na", "4i", 0.3302, 0, 0.1645], ["Tl", "2a", 0, 0, 0], ["Tl", "4i", 0.3363, 0, 0.6707], ["Ga", "2c", 0, 0, 0.5], ["Br", "4i", 0.1664, 0, 0.6061], ["Br", "4i", 0.174, 0, 0.064], ["Br", "4i", 0.4867, 0, 0.2563]], "relaxed_in": "r²SCAN+rVV10", "starting_structure": "a calculated one from the Alexandria database"}, "ground_state": {"method": "r²SCAN+rVV10", "program": "dft", "energy_above_hull_meV_per_atom": 65, "magnetic_order": "none"}, "notes_on_the_results": {"notes": ["Every transition is moved up by 0.42 eV, which makes the least direct gap 2.69 eV, as in HSE06. The band gap in HSE06 is 2.65 eV, and without phonons nothing is absorbed between the two.", "The transition across r²SCAN+rVV10's least direct gap, at the zone-boundary point k = (1, 0, 0), is allowed: its Kane energy 2|p|²/m is 1.11 eV, as a mean over polarisations.", "Some polarisation reaches 1 per μm at 2.73 eV, and at 3.00 eV all of them do, a spread of 0.27 eV. The first polarisation lies at 34° from c and the last along a, 74° apart.", "Up to 10 eV, the mean ε₂, smoothed by 0.1 eV, has peaks of 2.0 at 4.1 eV, 8.1 at 5.6 eV, 6.1 at 6.8 eV and 3.5 at 8.9 eV.", "The mean index rises by 0.1184 from 656 to 486 nm, for an Abbe number of 10.5, which doesn't count, since the crystal absorbs at or near those wavelengths.", "Sunlight (AM1.5G) offers 4.5 mA/cm² above the band gap of 2.65 eV, of which a film 500 nm thick on a mirror, with no reflection at its front, absorbs 3.5. With only the radiative loss of a perfect absorber with that gap, a film's efficiency would be 7.6%.", "Spin–orbit coupling, which is left out, narrows the least direct gap by 0.13 eV, and may move the onsets by as much."]}, "run_times": {"this_property": ["HSE06 single point with band energies (12 atoms, 36 k-points, bands at 3 k-points): 19 s on 16 vCPUs (Intel Xeon).", "r²SCAN+rVV10 single point with independent-particle optics (12 atoms, 60 k-points, 122 bands, k·p interpolation between the k-points): 2.4 min on 4 vCPUs (Intel Xeon).", "r²SCAN+rVV10 single point with independent-particle optics (12 atoms, 60 k-points, 1 k-point for the optics, 24 empty bands): 32 s on 4 vCPUs (Intel Xeon).", "Together these used 17 vCPU-minutes."]}}